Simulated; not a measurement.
{"material": "amorphous La₀.₅Y₀.₅O₀.₉₁N₀.₃₉ on GaN", "family": "amorphous insulators on GaN and silicon carbide", "design": {"channel": "GaN", "host": "La", "guest": "Y", "share": 0.5, "nitrogen": 0.3}, "what": "one periodic stack of amorphous La₀.₅Y₀.₅O₀.₉₁N₀.₃₉ and GaN(0001), with two interfaces", "formula": "Ga120La22Y22H18N140O45", "method": "Quenched from the melt with the learned potential PET-MAD, and partly relaxed in r²SCAN with the channel's inner planes held. The barriers use this stack's line-up, HSE06 edges for the channel, and dielectric-dependent PBE0 edges for the vibrating glass. The channel is two mirrored halves, whose backs are capped with hydrogen and face each other across a gap.", "check_against_measurements": {"summary": "Barriers for holes were compared with 18 photoemission values from three groups, mostly of simple oxides on GaN. A change of insulator within one group's values was 0.63 eV off, against 1.03 eV for predicting no change, but among the metal oxides alone it was hardly better than predicting no change. Barriers for electrons failed the same check (1.6 eV off, no better than no change), and oxynitrides, the interface's own dipole and the other properties are unchecked.", "properties": {"barrier for holes": {"bar": "missed, with an error in a change of 0.63 eV, where 0.5 was allowed and predicting no change gives 1.03", "least_change_taken_as_resolved": "0.65 eV"}}, "failed": {"barrier for electrons": "an error in a change of 1.63 eV, against a bar of 0.50 and 1.60 for predicting no change"}}, "known_limit": "Against 12 measured cases on GaN and SiC, ten of this method's conduction edges were within about 0.8 eV, as often high as low. MgO's was about 3 eV too low, and that of an oxide of Al and Ti 1.5 eV too high. So a change in the barrier for electrons between insulators was no better than predicting none.", "caveats": ["By our own rule, a cell is partly crystallised if its cations' strongest Bragg peak is over half a perfect crystal's. Glassy ones have 0.15 to 0.4 of it, and some lie between.", "The hybrid's gaps of these glasses can miss those of real films by about 2 eV either way. Silica's is 9.9 eV against a measured 8.9 (Afanas'ev and Stesmans, 2000), and MgO's barriers on GaN are 2.3 eV for holes and 0.1 for electrons, against a measured 1.2 and 2.8 (Supardan and colleagues, 2019)."], "against_photoemission": "This very pair wasn't compared. In the check's La₂O₃ on GaN, the barrier for holes is 0.97 eV below one group's measured value. Nitrogen moves the valence edge, and this design may miss by another amount.", "quench_ps": 13.8, "partly_crystallised": false, "strongest_bragg_peak_of_the_cations": 0.345, "barriers_ev": {"electrons": 0.338, "holes": -0.335}, "r2scan_gap_at_one_k_point_ev": 1.691, "largest_force_left_ev_angstrom": 0.188, "structure_from_learned_potential": {"lattice_angstrom": [[9.567, 5.524, 0.0], [-9.567, 5.524, 0.0], [0.0, 0.0, 48.957]], "sites_fractional": [["Ga", 0.0054, 0.4899, 0.5732], ["Ga", 0.1646, 0.8202, 0.5752], ["Ga", 0.0029, 0.008, 0.5767], ["Ga", 0.1673, 0.3282, 0.5735], ["Ga", 0.3622, 0.6753, 0.572], ["Ga", 0.3359, 0.1597, 0.5738], ["Ga", 0.4994, 0.4987, 0.5656], ["Ga", 0.6541, 0.8198, 0.573], ["Ga", 0.4994, 0.0013, 0.5731], ["Ga", 0.6764, 0.3527, 0.5746], ["Ga", 0.8429, 0.672, 0.5746], ["Ga", 0.8178, 0.1512, 0.5749], ["N", 0.1783, 0.6599, 0.5618], ["N", 0.3283, 0.991, 0.5606], ["N", 0.1734, 0.1672, 0.5604], ["N", 0.3315, 0.4968, 0.5587], ["N", 0.5073, 0.8442, 0.5573], ["N", 0.4998, 0.3308, 0.5598], ["N", 0.6725, 0.6632, 0.5598], ["N", 0.827, 0.9883, 0.561], ["N", 0.6628, 0.1749, 0.5609], ["N", 0.8482, 0.5092, 0.5601], ["N", 0.0067, 0.8386, 0.5619], ["N", 0.9951, 0.3186, 0.5608], ["Ga", 0.168, 0.6662, 0.5208], ["Ga", 0.3323, 0.9982, 0.5205], ["Ga", 0.1672, 0.1661, 0.5206], ["Ga", 0.3307, 0.4991, 0.5187], ["Ga", 0.5011, 0.8355, 0.5186], ["Ga", 0.4999, 0.3304, 0.5194], ["Ga", 0.67, 0.6687, 0.5191], ["Ga", 0.8333, 0.9989, 0.521], ["Ga", 0.6664, 0.1677, 0.5208], ["Ga", 0.8352, 0.5014, 0.5202], ["Ga", 0.0016, 0.8352, 0.5213], ["Ga", 0.9988, 0.3306, 0.5206], ["N", 0.0, 0.5, 0.507], ["N", 0.1667, 0.8333, 0.507], ["N", 0.0, 0.0, 0.507], ["N", 0.1667, 0.3333, 0.507], ["N", 0.3333, 0.6667, 0.507], ["N", 0.3333, 0.1667, 0.507], ["N", 0.5, 0.5, 0.507], ["N", 0.6667, 0.8333, 0.507], ["N", 0.5, 0.0, 0.507], ["N", 0.6667, 0.3333, 0.507], ["N", 0.8333, 0.6667, 0.507], ["N", 0.8333, 0.1667, 0.507], ["Ga", 0.0, 0.5, 0.467], ["Ga", 0.1667, 0.8333, 0.467], ["Ga", 0.0, 0.0, 0.467], ["Ga", 0.1667, 0.3333, 0.467], ["Ga", 0.3333, 0.6667, 0.467], ["Ga", 0.3333, 0.1667, 0.467], ["Ga", 0.5, 0.5, 0.467], ["Ga", 0.6667, 0.8333, 0.467], ["Ga", 0.5, 0.0, 0.467], ["Ga", 0.6667, 0.3333, 0.467], ["Ga", 0.8333, 0.6667, 0.467], ["Ga", 0.8333, 0.1667, 0.467], ["N", 0.1667, 0.6667, 0.4539], ["N", 0.3333, 1.0, 0.4539], ["N", 0.1667, 0.1667, 0.4539], ["N", 0.3333, 0.5, 0.4539], ["N", 0.5, 0.8333, 0.4539], ["N", 0.5, 0.3333, 0.4539], ["N", 0.6667, 0.6667, 0.4539], ["N", 0.8333, 1.0, 0.4539], ["N", 0.6667, 0.1667, 0.4539], ["N", 0.8333, 0.5, 0.4539], ["N", 0.0, 0.8333, 0.4539], ["N", 1.0, 0.3333, 0.4539], ["Ga", 0.1667, 0.6667, 0.414], ["Ga", 0.3333, 1.0, 0.414], ["Ga", 0.1667, 0.1667, 0.414], ["Ga", 0.3333, 0.5, 0.414], ["Ga", 0.5, 0.8333, 0.414], ["Ga", 0.5, 0.3333, 0.414], ["Ga", 0.6667, 0.6667, 0.414], ["Ga", 0.8333, 1.0, 0.414], ["Ga", 0.6667, 0.1667, 0.414], ["Ga", 0.8333, 0.5, 0.414], ["Ga", 0.0, 0.8333, 0.414], ["Ga", 1.0, 0.3333, 0.414], ["N", 0.0, 0.5, 0.4009], ["N", 0.1667, 0.8333, 0.4009], ["N", 0.0, 0.0, 0.4009], ["N", 0.1667, 0.3333, 0.4009], ["N", 0.3333, 0.6667, 0.4009], ["N", 0.3333, 0.1667, 0.4009], ["N", 0.5, 0.5, 0.4009], ["N", 0.6667, 0.8333, 0.4009], ["N", 0.5, 0.0, 0.4009], ["N", 0.6667, 0.3333, 0.4009], ["N", 0.8333, 0.6667, 0.4009], ["N", 0.8333, 0.1667, 0.4009], ["Ga", 0.0, 0.5, 0.3609], ["Ga", 0.1667, 0.8333, 0.3609], ["Ga", 0.0, 0.0, 0.3609], ["Ga", 0.1667, 0.3333, 0.3609], ["Ga", 0.3333, 0.6667, 0.3609], ["Ga", 0.3333, 0.1667, 0.3609], ["Ga", 0.5, 0.5, 0.3609], ["Ga", 0.6667, 0.8333, 0.3609], ["Ga", 0.5, 0.0, 0.3609], ["Ga", 0.6667, 0.3333, 0.3609], ["Ga", 0.8333, 0.6667, 0.3609], ["Ga", 0.8333, 0.1667, 0.3609], ["N", 0.1667, 0.6667, 0.3478], ["N", 0.3333, 1.0, 0.3478], ["N", 0.1667, 0.1667, 0.3478], ["N", 0.3333, 0.5, 0.3478], ["N", 0.5, 0.8333, 0.3478], ["N", 0.5, 0.3333, 0.3478], ["N", 0.6667, 0.6667, 0.3478], ["N", 0.8333, 1.0, 0.3478], ["N", 0.6667, 0.1667, 0.3478], ["N", 0.8333, 0.5, 0.3478], ["N", 0.0, 0.8333, 0.3478], ["N", 1.0, 0.3333, 0.3478], ["H", 0.3333, 1.0, 0.327], ["H", 0.1667, 0.1667, 0.327], ["H", 0.3333, 0.5, 0.327], ["H", 0.5, 0.8333, 0.327], ["H", 0.6667, 0.6667, 0.327], ["H", 0.6667, 0.1667, 0.327], ["H", 0.8333, 0.5, 0.327], ["H", 0.0, 0.8333, 0.327], ["H", 1.0, 0.3333, 0.327], ["Ga", 0.0072, 0.5032, 0.0085], ["Ga", 0.1649, 0.8418, 0.9981], ["Ga", 0.9926, 0.003, 0.9956], ["Ga", 0.1875, 0.3389, 0.0033], ["Ga", 0.3273, 0.6606, 0.0009], ["Ga", 0.3284, 0.1842, 0.9988], ["Ga", 0.4779, 0.4791, 0.0022], ["Ga", 0.6601, 0.8277, 0.9983], ["Ga", 0.5058, 0.0043, 0.9962], ["Ga", 0.6606, 0.3281, 0.9997], ["Ga", 0.8307, 0.6635, 0.9985], ["Ga", 0.8484, 0.1831, 0.9965], ["N", 0.1677, 0.6772, 0.0138], ["N", 0.3364, 0.0105, 0.0093], ["N", 0.1548, 0.1571, 0.0146], ["N", 0.3362, 0.5079, 0.0173], ["N", 0.4952, 0.8331, 0.0114], ["N", 0.5022, 0.3299, 0.0152], ["N", 0.6577, 0.6562, 0.011], ["N", 0.8269, 0.0013, 0.0108], ["N", 0.6728, 0.168, 0.0115], ["N", 0.8335, 0.4967, 0.0123], ["N", 0.9944, 0.8349, 0.0112], ["N", 0.0137, 0.3387, 0.0142], ["Ga", 0.1694, 0.6707, 0.0541], ["Ga", 0.3349, 0.0024, 0.0513], ["Ga", 0.1647, 0.1636, 0.0536], ["Ga", 0.3338, 0.5012, 0.0555], ["Ga", 0.5003, 0.8342, 0.052], ["Ga", 0.5001, 0.3323, 0.0541], ["Ga", 0.6652, 0.6656, 0.0522], ["Ga", 0.8333, 0.0005, 0.0514], ["Ga", 0.6675, 0.1659, 0.0519], ["Ga", 0.8309, 0.4996, 0.0536], ["Ga", 0.9997, 0.8348, 0.0518], ["Ga", 0.0008, 0.3308, 0.0542], ["N", 0.0, 0.5, 0.0661], ["N", 0.1667, 0.8333, 0.0661], ["N", 0.0, 0.0, 0.0661], ["N", 0.1667, 0.3333, 0.0661], ["N", 0.3333, 0.6667, 0.0661], ["N", 0.3333, 0.1667, 0.0661], ["N", 0.5, 0.5, 0.0661], ["N", 0.6667, 0.8333, 0.0661], ["N", 0.5, 0.0, 0.0661], ["N", 0.6667, 0.3333, 0.0661], ["N", 0.8333, 0.6667, 0.0661], ["N", 0.8333, 0.1667, 0.0661], ["Ga", 0.0, 0.5, 0.1061], ["Ga", 0.1667, 0.8333, 0.1061], ["Ga", 0.0, 0.0, 0.1061], ["Ga", 0.1667, 0.3333, 0.1061], ["Ga", 0.3333, 0.6667, 0.1061], ["Ga", 0.3333, 0.1667, 0.1061], ["Ga", 0.5, 0.5, 0.1061], ["Ga", 0.6667, 0.8333, 0.1061], ["Ga", 0.5, 0.0, 0.1061], ["Ga", 0.6667, 0.3333, 0.1061], ["Ga", 0.8333, 0.6667, 0.1061], ["Ga", 0.8333, 0.1667, 0.1061], ["N", 0.1667, 0.6667, 0.1192], ["N", 0.3333, 1.0, 0.1192], ["N", 0.1667, 0.1667, 0.1192], ["N", 0.3333, 0.5, 0.1192], ["N", 0.5, 0.8333, 0.1192], ["N", 0.5, 0.3333, 0.1192], ["N", 0.6667, 0.6667, 0.1192], ["N", 0.8333, 1.0, 0.1192], ["N", 0.6667, 0.1667, 0.1192], ["N", 0.8333, 0.5, 0.1192], ["N", 0.0, 0.8333, 0.1192], ["N", 1.0, 0.3333, 0.1192], ["Ga", 0.1667, 0.6667, 0.1591], ["Ga", 0.3333, 1.0, 0.1591], ["Ga", 0.1667, 0.1667, 0.1591], ["Ga", 0.3333, 0.5, 0.1591], ["Ga", 0.5, 0.8333, 0.1591], ["Ga", 0.5, 0.3333, 0.1591], ["Ga", 0.6667, 0.6667, 0.1591], ["Ga", 0.8333, 1.0, 0.1591], ["Ga", 0.6667, 0.1667, 0.1591], ["Ga", 0.8333, 0.5, 0.1591], ["Ga", 0.0, 0.8333, 0.1591], ["Ga", 1.0, 0.3333, 0.1591], ["N", 0.0, 0.5, 0.1722], ["N", 0.1667, 0.8333, 0.1722], ["N", 0.0, 0.0, 0.1722], ["N", 0.1667, 0.3333, 0.1722], ["N", 0.3333, 0.6667, 0.1722], ["N", 0.3333, 0.1667, 0.1722], ["N", 0.5, 0.5, 0.1722], ["N", 0.6667, 0.8333, 0.1722], ["N", 0.5, 0.0, 0.1722], ["N", 0.6667, 0.3333, 0.1722], ["N", 0.8333, 0.6667, 0.1722], ["N", 0.8333, 0.1667, 0.1722], ["Ga", 0.0, 0.5, 0.2122], ["Ga", 0.1667, 0.8333, 0.2122], ["Ga", 0.0, 0.0, 0.2122], ["Ga", 0.1667, 0.3333, 0.2122], ["Ga", 0.3333, 0.6667, 0.2122], ["Ga", 0.3333, 0.1667, 0.2122], ["Ga", 0.5, 0.5, 0.2122], ["Ga", 0.6667, 0.8333, 0.2122], ["Ga", 0.5, 0.0, 0.2122], ["Ga", 0.6667, 0.3333, 0.2122], ["Ga", 0.8333, 0.6667, 0.2122], ["Ga", 0.8333, 0.1667, 0.2122], ["N", 0.1667, 0.6667, 0.2253], ["N", 0.3333, 1.0, 0.2253], ["N", 0.1667, 0.1667, 0.2253], ["N", 0.3333, 0.5, 0.2253], ["N", 0.5, 0.8333, 0.2253], ["N", 0.5, 0.3333, 0.2253], ["N", 0.6667, 0.6667, 0.2253], ["N", 0.8333, 1.0, 0.2253], ["N", 0.6667, 0.1667, 0.2253], ["N", 0.8333, 0.5, 0.2253], ["N", 0.0, 0.8333, 0.2253], ["N", 1.0, 0.3333, 0.2253], ["H", 0.3333, 1.0, 0.2461], ["H", 0.1667, 0.1667, 0.2461], ["H", 0.3333, 0.5, 0.2461], ["H", 0.5, 0.8333, 0.2461], ["H", 0.6667, 0.6667, 0.2461], ["H", 0.6667, 0.1667, 0.2461], ["H", 0.8333, 0.5, 0.2461], ["H", 0.0, 0.8333, 0.2461], ["H", 1.0, 0.3333, 0.2461], ["Y", 0.9202, 0.5652, 0.6353], ["La", 0.033, 0.4246, 0.8796], ["Y", 0.7774, 0.8727, 0.7591], ["O", 0.5098, 0.9483, 0.8354], ["Y", 0.9666, 0.241, 0.7653], ["N", 0.5046, 0.7006, 0.6045], ["La", 0.5198, 0.6801, 0.6943], ["O", 0.5253, 0.0036, 0.9581], ["O", 0.1243, 0.446, 0.7824], ["N", 0.9902, 0.0241, 0.9563], ["La", 0.1699, 0.3494, 0.6972], ["O", 0.7413, 0.643, 0.9085], ["N", 0.7635, 0.1134, 0.612], ["La", 0.0906, 0.7671, 0.8712], ["O", 0.4995, 0.3708, 0.9084], ["Y", 0.1194, 0.2566, 0.945], ["N", 0.021, 0.0644, 0.6135], ["O", 0.9706, 0.2498, 0.8447], ["O", 0.5672, 0.658, 0.8519], ["La", 0.2451, 0.5729, 0.6312], ["Y", 0.9518, 0.8889, 0.6414], ["O", 0.1701, 0.0075, 0.6586], ["Y", 0.7088, 0.4618, 0.8811], ["Y", 0.0521, 0.9726, 0.8112], ["La", 0.4146, 0.1456, 0.8356], ["N", 0.8698, 0.6383, 0.8551], ["O", 0.2715, 0.5949, 0.9661], ["La", 0.3571, 0.5896, 0.7645], ["O", 0.1957, 0.3591, 0.6119], ["O", 0.4404, 0.6258, 0.9087], ["O", 0.9838, 0.6212, 0.7241], ["O", 0.7314, 0.9482, 0.8892], ["N", 0.7236, 0.8007, 0.6609], ["Y", 0.7938, 0.7828, 0.8728], ["N", 0.7245, 0.1184, 0.6711], ["O", 0.2907, 0.8852, 0.7107], ["O", 0.5428, 0.3761, 0.8493], ["O", 0.5969, 0.7192, 0.779], ["La", 0.5101, 0.0354, 0.7638], ["O", 0.4038, 0.9334, 0.9012], ["O", 0.8283, 0.6441, 0.961], ["N", 0.7568, 0.314, 0.9049], ["O", 0.1583, 0.8334, 0.9599], ["La", 0.5239, 0.1728, 0.9259], ["La", 0.3845, 0.4331, 0.8788], ["O", 0.9123, 0.8048, 0.7812], ["La", 0.8746, 0.4408, 0.9438], ["O", 0.8519, 0.706, 0.6133], ["La", 0.0855, 0.7569, 0.7649], ["Y", 0.1604, 0.6693, 0.6952], ["Y", 0.9623, 0.2283, 0.6324], ["O", 0.0356, 0.1487, 0.6686], ["O", 0.4722, 0.9717, 0.6112], ["Y", 0.8363, 0.6648, 0.6996], ["Y", 0.8366, 0.0193, 0.6942], ["O", 0.3212, 0.7829, 0.7767], ["La", 0.7651, 0.0622, 0.8294], ["La", 0.2921, 0.7572, 0.9369], ["N", 0.0792, 0.4739, 0.6674], ["Y", 0.297, 0.9337, 0.6384], ["N", 0.1368, 0.3059, 0.8997], ["La", 0.6166, 0.2105, 0.6324], ["La", 0.7596, 0.0174, 0.9379], ["O", 0.9079, 0.8783, 0.7184], ["La", 0.6093, 0.5621, 0.8128], ["Y", 0.5046, 0.3433, 0.6932], ["O", 0.3611, 0.1486, 0.6117], ["O", 0.2922, 0.584, 0.7164], ["Y", 0.0482, 0.1076, 0.8732], ["N", 0.3255, 0.3365, 0.9738], ["O", 0.7386, 0.4568, 0.6718], ["O", 0.1442, 0.7678, 0.6133], ["O", 0.8861, 0.954, 0.8386], ["N", 0.4665, 0.1689, 0.7898], ["N", 0.3861, 0.4276, 0.7925], ["La", 0.17, 0.0051, 0.7076], ["O", 0.0693, 0.61, 0.9114], ["O", 0.6143, 0.5575, 0.7132], ["Y", 0.5129, 0.0056, 0.6946], ["O", 0.1892, 0.8762, 0.8235], ["O", 0.6317, 0.8932, 0.7199], ["N", 0.0152, 0.9064, 0.8929], ["O", 0.3934, 0.807, 0.6616], ["Y", 0.2411, 0.21, 0.637], ["Y", 0.3136, 0.7791, 0.8207], ["N", 0.0884, 0.1541, 0.7843], ["N", 0.4028, 0.4264, 0.6634], ["O", 0.4513, 0.1365, 0.6699], ["O", 0.6514, 0.8058, 0.9603], ["O", 0.0086, 0.7279, 0.669], ["N", 0.9052, 0.245, 0.9591], ["O", 0.3122, 0.2456, 0.7207], ["O", 0.0095, 0.4622, 0.6111], ["O", 0.2322, 0.6257, 0.8545], ["O", 0.6447, 0.3299, 0.9617], ["La", 0.5794, 0.5779, 0.941], ["O", 0.206, 0.9812, 0.7564], ["Y", 0.1796, 0.3262, 0.8152], ["Y", 0.6174, 0.9096, 0.6334], ["La", 0.823, 0.3226, 0.7002], ["N", 0.2131, 0.1688, 0.8423], ["N", 0.95, 0.2246, 0.7208], ["Y", 0.3146, 0.2182, 0.7674], ["Y", 0.9821, 0.8369, 0.9373], ["La", 0.4934, 0.8089, 0.8784], ["La", 0.6061, 0.5686, 0.6308], ["N", 0.6885, 0.4185, 0.6113], ["O", 0.7582, 0.0605, 0.7809], ["O", 0.5969, 0.1847, 0.7235]]}, "structure_after_r2scan": {"lattice_angstrom": [[9.567, 5.524, 0.0], [-9.567, 5.524, 0.0], [0.0, 0.0, 48.957]], "sites_fractional": [["Ga", 0.0044, 0.49, 0.5729], ["Ga", 0.1634, 0.82, 0.5748], ["Ga", 0.0013, 0.0089, 0.5767], ["Ga", 0.1664, 0.3291, 0.5733], ["Ga", 0.3617, 0.6759, 0.5724], ["Ga", 0.3348, 0.1601, 0.5735], ["Ga", 0.4986, 0.4987, 0.5658], ["Ga", 0.6525, 0.8201, 0.5733], ["Ga", 0.4982, 0.0015, 0.5732], ["Ga", 0.6755, 0.3528, 0.5744], ["Ga", 0.8412, 0.6724, 0.5746], ["Ga", 0.8157, 0.1513, 0.575], ["N", 0.1775, 0.6598, 0.5616], ["N", 0.3273, 0.9911, 0.5605], ["N", 0.1725, 0.1679, 0.5603], ["N", 0.3312, 0.4975, 0.5587], ["N", 0.5064, 0.8448, 0.5573], ["N", 0.4989, 0.331, 0.5596], ["N", 0.6711, 0.6636, 0.5597], ["N", 0.8256, 0.9887, 0.561], ["N", 0.6613, 0.1746, 0.5607], ["N", 0.8476, 0.5102, 0.5599], ["N", 0.0055, 0.8388, 0.5617], ["N", 0.9942, 0.3188, 0.5606], ["Ga", 0.1682, 0.6661, 0.5209], ["Ga", 0.3323, 0.9981, 0.5206], ["Ga", 0.1671, 0.1663, 0.5207], ["Ga", 0.3307, 0.4992, 0.5189], ["Ga", 0.5011, 0.8356, 0.5188], ["Ga", 0.4997, 0.3306, 0.5195], ["Ga", 0.6699, 0.6687, 0.5193], ["Ga", 0.8329, 0.9988, 0.5212], ["Ga", 0.6661, 0.1677, 0.5209], ["Ga", 0.8354, 0.5018, 0.5203], ["Ga", 0.0014, 0.8353, 0.5214], ["Ga", 0.9985, 0.3305, 0.5206], ["N", 0.0, 0.5, 0.507], ["N", 0.1667, 0.8333, 0.507], ["N", 0.0, 0.0, 0.507], ["N", 0.1667, 0.3333, 0.507], ["N", 0.3333, 0.6667, 0.507], ["N", 0.3333, 0.1667, 0.507], ["N", 0.5, 0.5, 0.507], ["N", 0.6667, 0.8333, 0.507], ["N", 0.5, 0.0, 0.507], ["N", 0.6667, 0.3333, 0.507], ["N", 0.8333, 0.6667, 0.507], ["N", 0.8333, 0.1667, 0.507], ["Ga", 0.0, 0.5, 0.467], ["Ga", 0.1667, 0.8333, 0.467], ["Ga", 0.0, 0.0, 0.467], ["Ga", 0.1667, 0.3333, 0.467], ["Ga", 0.3333, 0.6667, 0.467], ["Ga", 0.3333, 0.1667, 0.467], ["Ga", 0.5, 0.5, 0.467], ["Ga", 0.6667, 0.8333, 0.467], ["Ga", 0.5, 0.0, 0.467], ["Ga", 0.6667, 0.3333, 0.467], ["Ga", 0.8333, 0.6667, 0.467], ["Ga", 0.8333, 0.1667, 0.467], ["N", 0.1667, 0.6667, 0.4539], ["N", 0.3333, 1.0, 0.4539], ["N", 0.1667, 0.1667, 0.4539], ["N", 0.3333, 0.5, 0.4539], ["N", 0.5, 0.8333, 0.4539], ["N", 0.5, 0.3333, 0.4539], ["N", 0.6667, 0.6667, 0.4539], ["N", 0.8333, 1.0, 0.4539], ["N", 0.6667, 0.1667, 0.4539], ["N", 0.8333, 0.5, 0.4539], ["N", 0.0, 0.8333, 0.4539], ["N", 1.0, 0.3333, 0.4539], ["Ga", 0.1667, 0.6667, 0.414], ["Ga", 0.3333, 1.0, 0.414], ["Ga", 0.1667, 0.1667, 0.414], ["Ga", 0.3333, 0.5, 0.414], ["Ga", 0.5, 0.8333, 0.414], ["Ga", 0.5, 0.3333, 0.414], ["Ga", 0.6667, 0.6667, 0.414], ["Ga", 0.8333, 1.0, 0.414], ["Ga", 0.6667, 0.1667, 0.414], ["Ga", 0.8333, 0.5, 0.414], ["Ga", 0.0, 0.8333, 0.414], ["Ga", 1.0, 0.3333, 0.414], ["N", 0.0, 0.5, 0.4009], ["N", 0.1667, 0.8333, 0.4009], ["N", 0.0, 0.0, 0.4009], ["N", 0.1667, 0.3333, 0.4009], ["N", 0.3333, 0.6667, 0.4009], ["N", 0.3333, 0.1667, 0.4009], ["N", 0.5, 0.5, 0.4009], ["N", 0.6667, 0.8333, 0.4009], ["N", 0.5, 0.0, 0.4009], ["N", 0.6667, 0.3333, 0.4009], ["N", 0.8333, 0.6667, 0.4009], ["N", 0.8333, 0.1667, 0.4009], ["Ga", 0.0, 0.5, 0.3609], ["Ga", 0.1667, 0.8333, 0.3609], ["Ga", 0.0, 0.0, 0.3609], ["Ga", 0.1667, 0.3333, 0.3609], ["Ga", 0.3333, 0.6667, 0.3609], ["Ga", 0.3333, 0.1667, 0.3609], ["Ga", 0.5, 0.5, 0.3609], ["Ga", 0.6667, 0.8333, 0.3609], ["Ga", 0.5, 0.0, 0.3609], ["Ga", 0.6667, 0.3333, 0.3609], ["Ga", 0.8333, 0.6667, 0.3609], ["Ga", 0.8333, 0.1667, 0.3609], ["N", 0.1667, 0.6667, 0.3478], ["N", 0.3333, 1.0, 0.3478], ["N", 0.1667, 0.1667, 0.3478], ["N", 0.3333, 0.5, 0.3478], ["N", 0.5, 0.8333, 0.3478], ["N", 0.5, 0.3333, 0.3478], ["N", 0.6667, 0.6667, 0.3478], ["N", 0.8333, 1.0, 0.3478], ["N", 0.6667, 0.1667, 0.3478], ["N", 0.8333, 0.5, 0.3478], ["N", 0.0, 0.8333, 0.3478], ["N", 1.0, 0.3333, 0.3478], ["H", 0.3333, 1.0, 0.327], ["H", 0.1667, 0.1667, 0.327], ["H", 0.3333, 0.5, 0.327], ["H", 0.5, 0.8333, 0.327], ["H", 0.6667, 0.6667, 0.327], ["H", 0.6667, 0.1667, 0.327], ["H", 0.8333, 0.5, 0.327], ["H", 0.0, 0.8333, 0.327], ["H", 1.0, 0.3333, 0.327], ["Ga", 0.0042, 0.5013, 0.0075], ["Ga", 0.1629, 0.8431, 0.9981], ["Ga", 0.9937, 0.0057, 0.9966], ["Ga", 0.1863, 0.3386, 0.0031], ["Ga", 0.3356, 0.6669, 0.0009], ["Ga", 0.3272, 0.1862, 0.9988], ["Ga", 0.4781, 0.4806, 0.0026], ["Ga", 0.6628, 0.8317, 0.998], ["Ga", 0.5045, 0.0048, 0.9965], ["Ga", 0.6557, 0.3258, 0.0003], ["Ga", 0.8277, 0.6627, 0.998], ["Ga", 0.8449, 0.1814, 0.9964], ["N", 0.1684, 0.6755, 0.0123], ["N", 0.3352, 0.0109, 0.0095], ["N", 0.1564, 0.1593, 0.0152], ["N", 0.3343, 0.5089, 0.0173], ["N", 0.4993, 0.8375, 0.0122], ["N", 0.499, 0.3305, 0.0157], ["N", 0.6568, 0.6581, 0.0109], ["N", 0.8273, 0.0028, 0.0114], ["N", 0.671, 0.168, 0.0121], ["N", 0.8312, 0.4959, 0.0123], ["N", 0.9925, 0.8339, 0.0116], ["N", 0.0121, 0.3379, 0.0138], ["Ga", 0.1694, 0.6703, 0.0534], ["Ga", 0.3348, 0.0029, 0.0511], ["Ga", 0.165, 0.1641, 0.0538], ["Ga", 0.3335, 0.5012, 0.0554], ["Ga", 0.5012, 0.8352, 0.0522], ["Ga", 0.4995, 0.3323, 0.0543], ["Ga", 0.665, 0.666, 0.0519], ["Ga", 0.833, 0.0007, 0.0514], ["Ga", 0.6672, 0.1657, 0.0519], ["Ga", 0.8307, 0.4996, 0.0532], ["Ga", 0.999, 0.8345, 0.0517], ["Ga", 0.0008, 0.3309, 0.0538], ["N", 0.0, 0.5, 0.0661], ["N", 0.1667, 0.8333, 0.0661], ["N", 0.0, 0.0, 0.0661], ["N", 0.1667, 0.3333, 0.0661], ["N", 0.3333, 0.6667, 0.0661], ["N", 0.3333, 0.1667, 0.0661], ["N", 0.5, 0.5, 0.0661], ["N", 0.6667, 0.8333, 0.0661], ["N", 0.5, 0.0, 0.0661], ["N", 0.6667, 0.3333, 0.0661], ["N", 0.8333, 0.6667, 0.0661], ["N", 0.8333, 0.1667, 0.0661], ["Ga", 0.0, 0.5, 0.1061], ["Ga", 0.1667, 0.8333, 0.1061], ["Ga", 0.0, 0.0, 0.1061], ["Ga", 0.1667, 0.3333, 0.1061], ["Ga", 0.3333, 0.6667, 0.1061], ["Ga", 0.3333, 0.1667, 0.1061], ["Ga", 0.5, 0.5, 0.1061], ["Ga", 0.6667, 0.8333, 0.1061], ["Ga", 0.5, 0.0, 0.1061], ["Ga", 0.6667, 0.3333, 0.1061], ["Ga", 0.8333, 0.6667, 0.1061], ["Ga", 0.8333, 0.1667, 0.1061], ["N", 0.1667, 0.6667, 0.1192], ["N", 0.3333, 1.0, 0.1192], ["N", 0.1667, 0.1667, 0.1192], ["N", 0.3333, 0.5, 0.1192], ["N", 0.5, 0.8333, 0.1192], ["N", 0.5, 0.3333, 0.1192], ["N", 0.6667, 0.6667, 0.1192], ["N", 0.8333, 1.0, 0.1192], ["N", 0.6667, 0.1667, 0.1192], ["N", 0.8333, 0.5, 0.1192], ["N", 0.0, 0.8333, 0.1192], ["N", 1.0, 0.3333, 0.1192], ["Ga", 0.1667, 0.6667, 0.1591], ["Ga", 0.3333, 1.0, 0.1591], ["Ga", 0.1667, 0.1667, 0.1591], ["Ga", 0.3333, 0.5, 0.1591], ["Ga", 0.5, 0.8333, 0.1591], ["Ga", 0.5, 0.3333, 0.1591], ["Ga", 0.6667, 0.6667, 0.1591], ["Ga", 0.8333, 1.0, 0.1591], ["Ga", 0.6667, 0.1667, 0.1591], ["Ga", 0.8333, 0.5, 0.1591], ["Ga", 0.0, 0.8333, 0.1591], ["Ga", 1.0, 0.3333, 0.1591], ["N", 0.0, 0.5, 0.1722], ["N", 0.1667, 0.8333, 0.1722], ["N", 0.0, 0.0, 0.1722], ["N", 0.1667, 0.3333, 0.1722], ["N", 0.3333, 0.6667, 0.1722], ["N", 0.3333, 0.1667, 0.1722], ["N", 0.5, 0.5, 0.1722], ["N", 0.6667, 0.8333, 0.1722], ["N", 0.5, 0.0, 0.1722], ["N", 0.6667, 0.3333, 0.1722], ["N", 0.8333, 0.6667, 0.1722], ["N", 0.8333, 0.1667, 0.1722], ["Ga", 0.0, 0.5, 0.2122], ["Ga", 0.1667, 0.8333, 0.2122], ["Ga", 0.0, 0.0, 0.2122], ["Ga", 0.1667, 0.3333, 0.2122], ["Ga", 0.3333, 0.6667, 0.2122], ["Ga", 0.3333, 0.1667, 0.2122], ["Ga", 0.5, 0.5, 0.2122], ["Ga", 0.6667, 0.8333, 0.2122], ["Ga", 0.5, 0.0, 0.2122], ["Ga", 0.6667, 0.3333, 0.2122], ["Ga", 0.8333, 0.6667, 0.2122], ["Ga", 0.8333, 0.1667, 0.2122], ["N", 0.1667, 0.6667, 0.2253], ["N", 0.3333, 1.0, 0.2253], ["N", 0.1667, 0.1667, 0.2253], ["N", 0.3333, 0.5, 0.2253], ["N", 0.5, 0.8333, 0.2253], ["N", 0.5, 0.3333, 0.2253], ["N", 0.6667, 0.6667, 0.2253], ["N", 0.8333, 1.0, 0.2253], ["N", 0.6667, 0.1667, 0.2253], ["N", 0.8333, 0.5, 0.2253], ["N", 0.0, 0.8333, 0.2253], ["N", 1.0, 0.3333, 0.2253], ["H", 0.3333, 1.0, 0.2461], ["H", 0.1667, 0.1667, 0.2461], ["H", 0.3333, 0.5, 0.2461], ["H", 0.5, 0.8333, 0.2461], ["H", 0.6667, 0.6667, 0.2461], ["H", 0.6667, 0.1667, 0.2461], ["H", 0.8333, 0.5, 0.2461], ["H", 0.0, 0.8333, 0.2461], ["H", 1.0, 0.3333, 0.2461], ["Y", 0.9166, 0.5636, 0.6346], ["La", 0.9963, 0.4172, 0.8794], ["Y", 0.7312, 0.8694, 0.7603], ["O", 0.4622, 0.9394, 0.8348], ["Y", 0.9324, 0.2347, 0.7654], ["N", 0.502, 0.7017, 0.6043], ["La", 0.5101, 0.6748, 0.6944], ["O", 0.523, 0.0037, 0.9586], ["O", 0.0801, 0.4378, 0.7833], ["N", 0.9982, 0.0316, 0.9582], ["La", 0.1612, 0.3493, 0.6972], ["O", 0.6543, 0.6161, 0.9056], ["N", 0.7617, 0.1154, 0.612], ["La", 0.0499, 0.76, 0.8719], ["O", 0.438, 0.3366, 0.9077], ["Y", 0.1032, 0.2497, 0.9444], ["N", 0.0168, 0.0639, 0.6134], ["O", 0.9304, 0.242, 0.8448], ["O", 0.529, 0.6588, 0.8507], ["La", 0.2405, 0.5713, 0.6317], ["Y", 0.948, 0.8885, 0.6412], ["O", 0.1655, 0.0058, 0.657], ["Y", 0.6623, 0.4497, 0.882], ["Y", 0.0151, 0.9705, 0.8113], ["La", 0.3738, 0.1398, 0.8361], ["N", 0.8309, 0.6278, 0.8585], ["O", 0.332, 0.6283, 0.9646], ["La", 0.3118, 0.5864, 0.7649], ["O", 0.1934, 0.3589, 0.6115], ["O", 0.3835, 0.6224, 0.908], ["O", 0.9682, 0.6141, 0.7222], ["O", 0.696, 0.9456, 0.8874], ["N", 0.7168, 0.7962, 0.6606], ["Y", 0.7526, 0.7735, 0.8735], ["N", 0.7158, 0.1122, 0.671], ["O", 0.2852, 0.8877, 0.7119], ["O", 0.5048, 0.3749, 0.8489], ["O", 0.551, 0.7175, 0.7793], ["La", 0.4412, 0.0267, 0.7623], ["O", 0.3779, 0.9258, 0.904], ["O", 0.8267, 0.6429, 0.9608], ["N", 0.7177, 0.3051, 0.9062], ["O", 0.1514, 0.8378, 0.9603], ["La", 0.4888, 0.1647, 0.9275], ["La", 0.3456, 0.4205, 0.8784], ["O", 0.8761, 0.8059, 0.78], ["La", 0.844, 0.4358, 0.9433], ["O", 0.8502, 0.7067, 0.6129], ["La", 0.0461, 0.7626, 0.7617], ["Y", 0.1532, 0.6719, 0.6948], ["Y", 0.9587, 0.2273, 0.6324], ["O", 0.0326, 0.1464, 0.6689], ["O", 0.4712, 0.973, 0.6111], ["Y", 0.8297, 0.6667, 0.6973], ["Y", 0.8332, 0.0191, 0.6946], ["O", 0.2692, 0.776, 0.7762], ["La", 0.7235, 0.051, 0.8293], ["La", 0.2645, 0.7441, 0.9353], ["N", 0.0708, 0.4735, 0.6671], ["Y", 0.2948, 0.934, 0.6379], ["N", 0.0968, 0.2956, 0.8994], ["La", 0.6131, 0.2139, 0.6328], ["La", 0.7331, 0.0223, 0.9362], ["O", 0.9208, 0.8817, 0.7144], ["La", 0.5649, 0.5565, 0.8126], ["Y", 0.4986, 0.3407, 0.6946], ["O", 0.3579, 0.1504, 0.6113], ["O", 0.2813, 0.5846, 0.716], ["Y", 0.0039, 0.0988, 0.8732], ["N", 0.3215, 0.3403, 0.9737], ["O", 0.7314, 0.4559, 0.67], ["O", 0.1433, 0.769, 0.6125], ["O", 0.8467, 0.9427, 0.8383], ["N", 0.4237, 0.1674, 0.7906], ["N", 0.345, 0.4279, 0.7929], ["La", 0.1669, 0.0125, 0.7055], ["O", 0.0384, 0.6064, 0.9123], ["O", 0.6117, 0.557, 0.7124], ["Y", 0.5076, 0.0073, 0.6949], ["O", 0.1462, 0.872, 0.8241], ["O", 0.6294, 0.8884, 0.7198], ["N", 0.972, 0.8975, 0.8943], ["O", 0.3862, 0.8081, 0.662], ["Y", 0.2377, 0.21, 0.6368], ["Y", 0.2647, 0.7707, 0.8202], ["N", 0.0578, 0.1542, 0.7844], ["N", 0.3949, 0.4274, 0.664], ["O", 0.4416, 0.1324, 0.6694], ["O", 0.6582, 0.8161, 0.9599], ["O", 0.0063, 0.727, 0.6678], ["N", 0.8934, 0.2441, 0.9591], ["O", 0.3028, 0.2533, 0.7209], ["O", 0.0058, 0.4611, 0.6106], ["O", 0.1905, 0.6201, 0.854], ["O", 0.621, 0.3181, 0.9633], ["La", 0.5125, 0.582, 0.9412], ["O", 0.1951, 0.9903, 0.755], ["Y", 0.1392, 0.323, 0.8157], ["Y", 0.6142, 0.9115, 0.6341], ["La", 0.8154, 0.3245, 0.7], ["N", 0.1732, 0.1654, 0.8427], ["N", 0.9373, 0.2237, 0.7206], ["Y", 0.2804, 0.2236, 0.7678], ["Y", 0.9697, 0.8411, 0.9391], ["La", 0.4574, 0.8054, 0.876], ["La", 0.6029, 0.5686, 0.6314], ["N", 0.6861, 0.4186, 0.6107], ["O", 0.7302, 0.051, 0.7814], ["O", 0.5806, 0.1932, 0.7212]]}, "definitions": "The barrier for holes is the channel's valence edge less the insulator's, and that for electrons is the insulator's conduction edge less the channel's. By our own rule, the glass's valence edge passes over one filled level for every 20 anions, which in oxides usually puts it 0.2 to 0.7 eV under the highest, and with nitrogen can put it further. Its conduction edge passes over up to as many empty levels that are spread over fewer than ten atoms.", "run_times": ["r²SCAN and HSE06 on the channel's crystal (4 atoms): 11 s on 16 vCPUs (Intel Xeon).", "melt, quench and vibrations of the glass with PET-MAD, 6 runs (97 atoms): 1,298 to 1,517 s each on 4 vCPUs (AMD EPYC).", "r²SCAN relaxation of the glass in the DFT code, 6 runs (97 atoms): 218 to 1,048 s each on 16 vCPUs (AMD EPYC, Intel Xeon).", "levels of the glass in the DFT code, once with HSE06 and twice with dielectric-dependent PBE0, 6 runs (97 atoms): 359 to 1,038 s each on 16 vCPUs (Intel Xeon).", "melt and quench of the insulator on the channel with PET-MAD, 10 runs (277 atoms): 1,206 to 1,757 s each on 16 vCPUs (AMD EPYC).", "r²SCAN relaxation of the stack in the DFT code, 10 runs (367 atoms): 575 to 2,028 s each on 16 vCPUs (AMD EPYC, Intel Xeon)."]}